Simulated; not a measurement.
{"formula": "Li4RuH6", "space_group": "R-3c", "property": "band gap", "method": {"name": "HSE06, without phonons or spin–orbit coupling, but for the values that name the coupling", "program": "dft"}, "notes": ["If this gap lies between the filled and the empty d levels of Ru, excitations within that shell can absorb light far below it."], "structure": {"cell": {"a": 8.108, "c": 9.894}, "sites": [["Li", "6a", 0, 0, 0.25], ["Li", "18e", 0.3851, 0, 0.25], ["Ru", "6b", 0, 0, 0], ["H", "36f", 0.0414, 0.1886, 0.3999]], "relaxed_in": "r²SCAN", "starting_structure": "a calculated one from the Materials Project"}, "values": {"band_gap_eV": 3.86, "gap_type": "direct", "valence_top_at": "Γ", "conduction_bottom_at": "Γ", "least_direct_gap_eV": 3.86, "band_gap_with_spin_orbit_eV": 3.78}, "ground_state": {"method": "r²SCAN", "program": "dft", "energy_above_hull_meV_per_atom": 0, "band_gap_eV": 2.83, "magnetic_order": "none"}, "notes_on_the_results": {"notes": ["The gap with spin–orbit coupling is HSE06's, less the 0.08 eV that the coupling takes from the gap in r²SCAN on this structure."], "on_the_method": {"known_error": "In our tests on 13 compounds of Ru, Rh or Os without moments, to which it gave under 2.3 eV, HSE06's gap was always wider than the measured one, by 0.35 eV on average."}}, "run_times": {"this_property": ["HSE06 single point with band energies (22 atoms, 54 k-points, bands at 2 k-points): 12 s on 16 vCPUs (AMD EPYC).", "r²SCAN+SOC single point with band energies (22 atoms, 54 k-points, with a search for the band edges over many further k-points): 6 s on 16 vCPUs (AMD EPYC).", "Together these used 4.8 vCPU-minutes.", "Of these, the runs added for a study of the band edges with spin–orbit coupling (methods run: r²SCAN+SOC) used 96 vCPU-seconds.", "A calculation may also rest on runs that weren't added for it."]}}